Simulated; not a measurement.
{"formula": "CaCo3Si2", "space_group": "Imma", "property": "magnetic ground state among collinear orders", "method": {"name": "r²SCAN", "program": "dft", "known_error": "On metals of V to Ni other than oxides and halides in our tests, it told rightly whether a magnet has a net moment or is an antiferromagnet in 82 of 96, made strong magnets' net moments 14% too large on average, and gave moments to 13 of 22 that have no magnetic order. Its competing phases and elements may have used any of our builds. Put on one zero, their energies agreed within 0.13 meV per atom in nine of ten, but about one magnetic run in fifty ended in another state."}, "notes": ["The moments are spins alone, and a site's is that within a sphere whose radius is about 0.4 of its atom's shortest bond.", "A label such as Co1 counts that element's sites, in the structure's order.", "r²SCAN puts the magnetic metals Cr, Fe and Co too low in energy beside many of their compounds, so one that has been made can seem unstable, most of all where that element is among its competing phases.", "Plain r²SCAN's moments in the antiferromagnetic metals that we tested were about right where the measured ones are large, but 1 to 2 μB too high where those are about 2 μB or less. Plain r²SCAN also gives moments, small or large, to many metals that have no magnetic order."], "caution": "Some of these results are doubtful; see the notes after them.", "structure": {"cell": {"a": 6.662, "b": 9.212, "c": 5.302}, "sites": [["Ca", "4e", 0, 0.25, 0.7213], ["Co", "4c", 0.25, 0.25, 0.25], ["Co", "8f", 0.2855, 0, 0], ["Si", "8h", 0, 0.0746, 0.1968]], "relaxed_in": "r²SCAN", "starting_structure": "a calculated one, made by putting other elements into a structure from the Materials Project or the Crystallography Open Database and relaxing it with the learned potential PET-OMat"}, "values": {"magnetic_order": "antiferromagnetic", "kind_of_order_is_decided_in_this_method": true, "net_moment_μB_per_formula_unit": 0.0, "site_moments_μB": {"Co1": [0.94, -0.94]}, "list_of_orders": [{"order": "the ground state's order (spins opposed in none of the Co1–Co1 pairs at 3.33 Å and 2/3 at 5.30 Å)", "energy_meV_per_magnetic_atom": -22}, {"order": "parallel spins (0.7 μB on Co)", "energy_meV_per_magnetic_atom": 0}, {"order": "spins opposed in half of the Co1–Co1 pairs at 3.33 Å and 1/3 at 5.30 Å (0.7 μB on Co)", "energy_meV_per_magnetic_atom": 33}, {"order": "spins opposed in half of the Co1–Co1 pairs at 3.33 Å and 2/3 at 5.30 Å (0.7 μB on Co)", "energy_meV_per_magnetic_atom": 34}, {"order": "spins opposed in all of the Co1–Co1 pairs at 3.33 Å and 2/3 at 5.30 Å (0.3 μB on Co)", "energy_meV_per_magnetic_atom": 56}]}, "ground_state": {"method": "r²SCAN", "program": "dft", "energy_above_hull_meV_per_atom": 52}, "notes_on_the_results": {"notes": ["By their coarse meshes of k-points, the list's energies can be several meV off.", "Spins are parallel out to 3.33 Å, and opposed in 2/3 of the Co1–Co1 pairs at 5.31 Å and in 2/3 at 6.27 Å. The spins form alternating (010) layers, 4.6 Å apart.", "This is the lowest state found from ten collinear starts. The list's distances and energies, per magnetic atom, are from rougher runs with fewer k-points, on the structure relaxed from parallel spins. With the two compared states relaxed and with the full k-points, this state lies 25 meV per magnetic atom below parallel spins. The list leaves out further states, from −9.8 up. The atoms that count as magnetic here are 1/3 of the Co."]}}